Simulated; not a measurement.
{"formula": "C11H18Cl3N3O3", "space_group": "Pc", "property": "refractive index and optical absorption", "method": {"name": "r²SCAN+rVV10 by independent particles, moved to HSE06's gap, without excitons, local fields, phonons or spin–orbit coupling", "program": "dft", "known_error": "In our tests on three crystals of molecules or rare-gas atoms the refractive index was 6 to 9% too high, partly because their relaxed cells are denser than the measured ones."}, "notes": ["Local fields, which are strong in a molecule or a molecular ion, would lower the index most along its bonds, and can halve the birefringence, though they hardly changed a carbonate's.", "The onsets rest on HSE06's gap, which is too narrow in such crystals, and leave out excitons, which lower a real edge and so take back much of that error, or reverse it. In our two tests, that gap lay 0.3 and 0.4 eV above the measured edge of absorption.", "The remaining notes are on the crystal's structure and ground state.", "In a crystal of molecules, the gap in r²SCAN+rVV10 was typically 35 to 45% narrower than by G₀W₀ in our tests."], "structure": {"cell": {"a": 7.76, "b": 11.132, "c": 9.4, "beta": 115.07}, "sites": [["C", "2a", 0, 0.0082, 0], ["C", "2a", 0.0318, 0.4805, 0.6049], ["C", "2a", 0.1983, 0.0329, 0.6074], ["C", "2a", 0.4219, 0.292, 0.6047], ["C", "2a", 0.5185, 0.3538, 0.0305], ["C", "2a", 0.5154, 0.073, 0.6241], ["C", "2a", 0.5289, 0.3683, 0.8737], ["C", "2a", 0.5198, 0.2069, 0.4084], ["C", "2a", 0.5544, 0.2002, 0.5804], ["C", "2a", 0.763, 0.2259, 0.691], ["C", "2a", 0.9418, 0.3586, 0.597], ["H", "2a", -0.0057, 0.051, 0.8941], ["H", "2a", 0.1819, 0.4675, 0.6341], ["H", "2a", 0.2762, 0.0024, 0.4295], ["H", "2a", 0.2751, 0.2754, 0.5212], ["H", "2a", 0.3471, 0.2277, 0.7825], ["H", "2a", 0.3705, 0.1898, 0.3313], ["H", "2a", 0.4607, 0.3817, 0.5815], ["H", "2a", 0.5426, 0.4399, 0.0902], ["H", "2a", 0.5519, 0.0687, 0.7498], ["H", "2a", 0.5551, 0.2962, 0.3802], ["H", "2a", 0.6053, 0.009, 0.5983], ["H", "2a", 0.6069, 0.1414, 0.3817], ["H", "2a", 0.629, 0.2918, 0.1045], ["H", "2a", 0.7813, 0.2182, 0.8125], ["H", "2a", 0.8096, 0.4121, 0.7335], ["H", "2a", 0.8543, 0.1592, 0.6716], ["H", "2a", 0.9068, 0.0701, 0.4706], ["H", "2a", 0.9635, 0.4772, -0.0095], ["O", "2a", 0.2385, 0.0653, 0.744], ["O", "2a", 0.6327, 0.4471, 0.8596], ["O", "2a", 0.9743, 0.2792, 0.5202], ["N", "2a", 0.3198, 0.0343, 0.5413], ["N", "2a", 0.4271, 0.291, 0.7606], ["N", "2a", 0.832, 0.3429, 0.6734], ["Cl", "2a", 0.295, 0.2962, 0.0153], ["Cl", "2a", 0.9188, 0.1146, 0.101], ["Cl", "2a", 1.0157, 0.4166, 0.2451]], "relaxed_in": "r²SCAN+rVV10", "starting_structure": "a measured one from the Crystallography Open Database"}, "values": {"refractive_index_at_long_wavelengths": 1.63, "electronic_permittivity": 2.67, "refractive_index_at_589_nm": 1.65, "refractive_index_at_589_nm_by_polarisation": {"at 56° from a": 1.6, "along b": 1.63, "at 31° from c": 1.72}, "birefringence_at_long_wavelengths": 0.115, "birefringence_at_589_nm": 0.123, "abbe_number": 52, "onset_of_direct_absorption_at_1_per_μm_eV": 5.8, "onset_above_band_gap_eV": 0.05, "onset_of_direct_absorption_at_10_per_μm_eV": 6.04, "direct_absorption_at_589_nm_per_μm": 0, "efficiency_of_an_ideal_solar_cell_0.5_μm_thick_by_direct_absorption_percent": 0.0}, "ground_state": {"method": "r²SCAN+rVV10", "program": "dft", "energy_above_hull_meV_per_atom": 241, "magnetic_order": "none"}, "notes_on_the_results": {"notes": ["Every transition is moved up by 1.19 eV, which makes the least direct gap 5.75 eV, as in HSE06. That is also its band gap.", "The transition across r²SCAN+rVV10's least direct gap, at Γ, is forbidden or nearly so: its Kane energy 2|p|²/m is under 0.01 eV. The first transition at that point whose mean Kane energy is 1 eV or more lies 0.82 eV higher.", "Some polarisation reaches 1 per μm at 5.78 eV, and at 6.19 eV all of them do, a spread of 0.41 eV. The first polarisation lies along b and the last at 57° from a, 90° apart. In between, the strongest absorption falls back to 1.6 per μm, at 6.14 eV.", "Up to 13 eV, the mean ε₂, smoothed by 0.1 eV, has peaks of 1.6 at 6.7 eV and 3.2 at 12.6 eV.", "The remaining notes are on the crystal's structure and ground state.", "Its volume ends 5% smaller than in the measured structure from which it began. The calculation leaves out thermal and zero-point expansion."]}, "run_times": {"this_property": ["HSE06 single point with band energies (76 atoms, 8 k-points, bands at 4 k-points): 47 s on 32 vCPUs (Intel Xeon).", "r²SCAN+rVV10 single point with independent-particle optics (76 atoms, 24 k-points, 296 bands, k·p interpolation between the k-points): 47 s on 16 vCPUs (AMD EPYC).", "r²SCAN+rVV10 single point with independent-particle optics (76 atoms, 24 k-points, 1 k-point for the optics, 122 empty bands): 36 s on 16 vCPUs (AMD EPYC).", "Together these used 47 vCPU-minutes."]}}